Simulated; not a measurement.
{"formula": "LaPdGeSi2", "space_group": "I4mm", "property": "electric field gradients and quadrupole couplings", "method": {"name": "r²SCAN", "program": "our DFT code", "known_error": "In our tests on 74 crystals, 83 quadrupole couplings of various elements lay typically 10% from the measured ones, and within 25% four times in five, though small ones can be far off."}, "notes": ["The gradients are for atoms at rest. Vzz is the tensor's principal value of largest size. A coupling is the size of eQVzz/h, for the isotope's tabulated quadrupole moment Q (Stone, IAEA, INDC(NDS)-0833, 2021).", "The gradient at Pd is what is left of large parts that cancel. In our repeats of gradients over 0.3 × 10²¹ V/m² that passed our other checks, our DFT code's and VASP's sizes differed by over a quarter at 3 of 36 sites of Pd and 12 of 55 of Pt."], "caution": "Some of these results are doubtful; see the notes after them.", "structure": {"cell": {"a": 4.405, "c": 9.837}, "sites": [["La", "2a", 0, 0, 0], ["Pd", "2a", 0, 0, 0.3426], ["Ge", "2a", 0, 0, 0.599], ["Si", "4b", 0, 0.5, 0.2398]], "relaxed_in": "r²SCAN", "starting_structure": "a calculated one from the Open Quantum Materials Database"}, "values": {"sites": {"La": {"Vzz_1e21_V_per_m2": 0.44, "asymmetry": 0.0, "Vzz_axis": "along c (towards a neighbouring Pd)", "isotope": "139La", "quadrupole_coupling_size_MHz": 2.19, "highest_NQR_line_MHz": 0.469}, "Pd": {"Vzz_1e21_V_per_m2": -0.03}, "Ge": {"Vzz_1e21_V_per_m2": -3.8, "asymmetry": 0.0, "isotope": "73Ge", "quadrupole_coupling_size_MHz": 18.0, "highest_NQR_line_MHz": 3.0}, "Si": {"Vzz_1e21_V_per_m2": 4.32, "asymmetry": 0.25}}}, "ground_state": {"method": "r²SCAN", "program": "our DFT code", "energy_above_hull_meV_per_atom": 37, "magnetic_order": "none"}, "notes_on_the_results": {"notes": ["At La, a coarser mesh of k-points changes the gradient by 7%.", "At Pd, Ge and Si, a coarser mesh of k-points may change the gradient by up to a quarter, or by 0.04 × 10²¹ V/m² where it is small.", "At Pd the asymmetry comes out as 0.00, and 105Pd's coupling and highest NQR line as 0.486 and 0.146 MHz. Only Vzz is given as a value, and it shows only that the gradient is near zero, since in a metal so small a one may be mostly the k-mesh's noise."]}, "run_times": {"this_property": ["Our DFT code, r²SCAN single point with electric field gradients, 2 runs (5 atoms): 20 s (2,025 k-points) and 43 s (4,500 k-points) on 4 vCPUs (AMD EPYC)."]}}